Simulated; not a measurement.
{"formula": "Ge(IO3)4", "space_group": "P-1", "property": "relaxed structure and formation energy", "method": {"name": "r²SCAN+rVV10", "program": "our DFT code", "known_error": "On layered crystals in our tests, it missed measured formation enthalpies by 0.08 eV per atom and volumes by 1.9% on average. Its competing phases and elements may have used any of our builds. Put on one zero, their energies agreed within 0.13 meV per atom in nine of ten, but about one magnetic run in fifty ended in another state."}, "notes": ["A learned potential took the relaxation's first steps, and DFT finished it. No distortion of lower symmetry was looked for, except any that an order of spins or orbitals brings, so the crystal may be unstable against one.", "The values with spin–orbit coupling rest on a further run, with no atom moved. All the others leave it out. In our tests on six compounds, our DFT code and VASP differed by 0.01 eV per atom on average in the coupling's effect on the formation energy.", "The hull is built from a list of measured and predicted phases of these elements, in the same method. Most of those were relaxed by a learned potential and then loosely by DFT, which in a few left the potential's cell as it was.", "A label such as I1 counts that element's sites, in the structure's order.", "Our list of phases has no other structure of this formula, so none was compared.", "The gap in r²SCAN+rVV10 is typically 20 to 30% too narrow, by our tests."], "values": {"formation_energy_eV_per_atom": -0.554, "energy_above_hull_meV_per_atom": 20, "cohesive_energy_eV_per_atom": 3.15, "band_gap_eV": 3.38, "gap_is_direct": false, "least_direct_gap_eV": 3.62, "density_g_per_cm3": 5.24, "volume_Å3_per_atom": 14.4, "magnetic_order": "none", "formation_energy_with_spin_orbit_eV_per_atom": -0.539, "band_gap_with_spin_orbit_eV": 3.33, "least_direct_gap_with_spin_orbit_eV": 3.56, "dimensions_of_bonding": 2, "is_polar": false, "nearest_neighbours_Å": {"I–O": 1.77, "Ge–O": 1.88}, "neighbours": {"Ge": "6 O (2 at 1.88, 2 at 1.89 and 2 at 1.90 Å) [GeO₆ octahedron, angles 86 to 94°]", "I1": "3 O (1 at 1.81, 1 at 1.83 and 1 at 1.87 Å) [IO₃ trigonal pyramid]", "I2": "4 O (3 at 1.77 to 1.89 and 1 at 2.45 Å) [IO₃ trigonal pyramid]", "O1, O3 and O5": "1 I at 1.84 to 1.89 Å and 1 Ge at 1.88 to 1.90 Å (I–O–Ge 118 to 136°)", "O2": "2 I at 1.83 and 2.45 Å (140° apart)", "O4 and O6": "1 I at 1.77 to 1.81 Å"}, "lowest_mixture_of_other_formulas": [{"formula": "I2O5", "space_group": "P2_1/c", "share_of_atoms": 0.824, "formation_energy_eV_per_atom": -0.289, "structure_is_from": "the Materials Project"}, {"formula": "GeO2", "space_group": "P4_2/mnm", "share_of_atoms": 0.176, "formation_energy_eV_per_atom": -1.903, "structure_is_from": "the Materials Project"}], "energy_above_that_mixture_meV_per_atom": 20}, "structure": {"cell": {"a": 4.824, "b": 6.325, "c": 8.041, "alpha": 86.67, "beta": 88.79, "gamma": 88.49}, "sites": [["Ge", "1a", 0, 0, 0], ["I", "2i", 0.0095, 0.2956, 0.661], ["I", "2i", 0.4949, 0.2232, 0.2459], ["O", "2i", 0.1554, 0.2277, 0.8717], ["O", "2i", 0.168, 0.5553, 0.6264], ["O", "2i", 0.1926, 0.0557, 0.1938], ["O", "2i", 0.2676, 0.1438, 0.55], ["O", "2i", 0.2979, 0.8129, 0.9458], ["O", "2i", 0.3388, 0.4701, 0.1831]], "relaxed_in": "r²SCAN+rVV10", "before_relaxation": {"source": "a guess, made by putting other elements into another crystal's structure, and relaxing or resizing it with learned potentials", "space_group": "P-1", "cell": {"a": 4.939, "b": 6.232, "c": 8.119, "alpha": 86.83, "beta": 88.42, "gamma": 89.47}, "sites": [["Ge", "1a", 0, 0, 0], ["I", "2i", 0.0091, 0.2941, 0.6627], ["I", "2i", 0.4948, 0.2241, 0.2485], ["O", "2i", 0.1489, 0.2356, 0.8746], ["O", "2i", 0.1668, 0.5613, 0.6256], ["O", "2i", 0.1955, 0.0516, 0.1909], ["O", "2i", 0.2636, 0.1366, 0.5551], ["O", "2i", 0.2903, 0.812, 0.9386], ["O", "2i", 0.3483, 0.4777, 0.1865]]}}, "notes_on_the_results": {"notes": ["Through its 6 O, Ge shares corners with 6 I. Through its 3 O, I1 shares corners with 1 Ge and 1 I (I–O–I 140°). Through its 4 O, I2 shares corners with 2 Ge and 1 I (I–O–I 140°).", "The strongest bonds, judged by their lengths, form layers, and the shortest contact between those is I–O at 2.60 Å.", "The formation energy is relative to diamond Ge, solid I₂ and O₂ molecules.", "The relaxed crystal is itself among the listed phases, one built by analogy with a form of SnI₄O₁₂.", "No moments survive from a start with parallel spins.", "The band gap is indirect, from the zone-boundary point k = (0, 0.5, 0.5) to a point near k = (0.29, 0.48, −0.07). The least direct gap lies at a point near k = (0.3, 0.5, −0.17). Here k is in the reciprocal axes of the conventional cell."]}, "run_times": {"relaxation_and_ground_state": ["The learned potential PET-MAD, first guess at the structure, which DFT may not use (17 atoms): 10 s on 4 vCPUs (AMD EPYC).", "Our DFT code, r²SCAN+rVV10 single point (17 atoms, 40 k-points, spin-polarised): 14 s on 16 vCPUs (Intel Xeon).", "Our DFT code, r²SCAN+rVV10 single point (17 atoms, 24 k-points): 10 s on 4 vCPUs (Intel Xeon).", "Our DFT code, r²SCAN+rVV10 relaxation, 2 runs (17 atoms): 20 s (40 k-points, 13 steps) and 20 s (160 k-points, 2 steps) on 16 vCPUs (Intel Xeon).", "Our DFT code, r²SCAN+rVV10 single point with band energies, 3 runs (17 atoms, 40 k-points): from 6 s (bands at 30 k-points) to 26 s (bands at 154 k-points) on 16 vCPUs (Intel Xeon), summing to 44 s.", "Our DFT code, r²SCAN+rVV10+SOC single point with band energies (17 atoms, 24 k-points, bands at 15 k-points): 14 s on 16 vCPUs (Intel Xeon).", "Together these used 31 vCPU-minutes."]}}